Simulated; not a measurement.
{"material": "A free film of monoclinic (P2₁/c) HfO2 with (001) faces, 4 layers of cations thick, at its crystal's own lattice, with 2 × (O replaced by 2 F) on each face of the cell", "series": ["A free film of monoclinic (P2₁/c) HfO2 with (001) faces, 4 layers of cations thick, at its crystal's own lattice, with both faces ended alike. What changes is the ending.", "A free film of monoclinic (P2₁/c) HfO2 with (001) faces, at its crystal's own lattice, with 2 × (O replaced by 2 F) on each face of the cell. What changes is the thickness.", "A free film of a compound in the phase monoclinic (P2₁/c) with (001) faces, 4 layers of cations thick, at its crystal's own lattice, with 2 × (O replaced by 2 F) on each face of the cell. What changes is the compound.", "A free film of HfO2 with faces that come from the fluorite cube's {100}, 4 layers of cations thick, at its crystal's own lattice, with 2 × (O replaced by 2 F) on each face of the cell. What changes is the phase and its face."], "method": "Plane-wave PAW DFT in VASP 6.6.1, with static nuclei and a 600 eV cutoff, on a neutral periodic film of Hf8O12F8 with 14 Å of vacuum and a dipole correction. It was cut from the crystal's r²SCAN+rVV10 structure (indexed on a cell of 5.087, 5.183 and 5.249 Å at 90.0°, 99.3° and 90.0°), with a face of 5.087 × 5.183 Å at 90.0°. Energies are on a 2×2 k-mesh that is shifted off Γ. Levels are on a 2×2 one with Γ, which can miss a band's edge, and so are HSE06's energies, as differences from r²SCAN+rVV10's. One-shot HSE06 is HSE06's energy and levels on r²SCAN+rVV10's orbitals, without self-consistency. There is no vibrational energy, substrate or electrode. The learned potential PET-MAD, with an electrostatic term of ours, relaxed 519 arrangements of a face on 1 cut of the crystal, with the inside held, and then 12 whole films. It also relaxed 6 starts made from the forms that like films take at another thickness or strain, in a smaller cell or in a like compound. With steps from PET-MAD, r²SCAN+rVV10 relaxed 1 structure. No larger cell was searched, and no other phase unless this film or a like one fell into it. Every atom was free, with no symmetry. The other functionals' values are single points on that structure and on its crystal's. By our own marks, a film keeps its phase if at most a twentieth of its middle layers' bonds break, as few are new, and as vectors they lie within 0.42 Å of the crystal's on average. A bond that moves by over 1.2 Å counts as broken.", "known_errors": ["We have no measured energy for this sort of ending.", "The crystals' ionisation energies in HSE06, one-shot or self-consistent, against 9 from photoemission on oxides and GaN: 7% off on average (our mark is 10%), and 3 are too large in size; the changes between them are 71% off (mark 50%), and 24 of 27 go the right way. This missed our marks.", "A search with twice the effort, from another seed, found a lower form, by over 0.02 J/m², in 3 of 34 films with an ending or moved ions that keep their phase. The largest gain was 0.09 J/m², or 8% of their mean surface energy.", "The records give the forms so found, but a film with no such start may have missed as much.", "In PBEsol, Quantum ESPRESSO's energies for each area differ from VASP's by 1.1% on average, in 82 of our bare films.", "On average over the 348 of our bare HfO2 films that had both, one-shot HSE06 differs from self-consistent HSE06 by 0.3% in the energy for each area, +0.05 eV (+0.6%) in the ionisation energy and +0.13 eV (+2.5%) in the gap.", "Another code, our DFT code, with its own PAW files, puts the polar, antipolar and tetragonal crystals' r²SCAN+rVV10 energies over the monoclinic's within 2.1 meV per cation of VASP's, and within 3.5%."], "thickness_at_the_crystal's_density_nm": 1.04, "r²SCAN+rVV10_phase": "Of the 42 bonds that its middle has as cut, it has broken 0, and it has made 0 new. As vectors they lie 0.06 Å from the crystal's. The coordination there is 6.8. So it keeps its phase.", "energies": {"about": "The film's energy over that of its crystal and the gases, for the area of its two faces, so it's their mean. The cell takes up 8 HF and gives off 4 H2O, as free molecules at 0 K.", "surface_energy_J_per_m2": {"r²SCAN+rVV10": -0.942, "r²SCAN": -1.093, "PBEsol": -0.896, "LDA": -1.015, "one-shot HSE06": -0.963, "HSE06": -0.967}, "the_compound's_usual_phase": "monoclinic (P2₁/c)", "the_film's_energy_over_that_phase's_crystal_and_the_gases_meV_per_cation": {"r²SCAN+rVV10": -387.5, "r²SCAN": -449.6, "PBEsol": -368.8, "LDA": -417.7, "one-shot HSE06": -396.0, "HSE06": -397.6}, "coverage": "7.59 × (O replaced by 2 F) per nm²", "energy_of_the_change_from_the_bare_film_eV": {"for": "each (O replaced by 2 F)", "r²SCAN+rVV10": -2.422, "r²SCAN": -2.332, "PBEsol": -2.116, "LDA": -2.452, "one-shot HSE06": -2.101, "HSE06": -2.101, "methods_agree_on_the_sign": "yes"}}, "r²SCAN+rVV10_stress": {"about": "The film's stress beyond its crystal's, as the mean of its two faces. It's positive where a face would shrink, and x is along the cell's first axis.", "surface_stress_N_per_m": {"xx": -1.03, "yy": -0.03, "xy": -1.34}}, "levels_eV": {"the_top's_vacuum_over_the_bottom's": {"r²SCAN+rVV10": 0.0, "r²SCAN": 0.0, "PBEsol": 0.0, "LDA": 0.0, "HSE06": 0.0}, "about_the_edges": "Against the vacuum beside each face. The film's own edges are its last filled and first empty levels, wherever in the film they lie. The crystal's edges are those of the bulk, placed by the mean potential at the middle layers' cations, so they leave out surface states and confinement.", "the_film's_own_edges": {"r²SCAN+rVV10": {"top": {"ionisation_energy": 9.69, "electron_affinity": 4.85}, "bottom": {"ionisation_energy": 9.69, "electron_affinity": 4.85}, "gap": 4.83}, "one-shot HSE06": {"top": {"ionisation_energy": 10.45, "electron_affinity": 4.37}, "bottom": {"ionisation_energy": 10.44, "electron_affinity": 4.37}, "gap": 6.07}, "HSE06": {"top": {"ionisation_energy": 10.56, "electron_affinity": 4.58}, "bottom": {"ionisation_energy": 10.56, "electron_affinity": 4.58}, "gap": 5.98}}, "the_crystal's_edges": {"r²SCAN+rVV10": {"top": {"ionisation_energy": 9.5, "electron_affinity": 4.95}, "bottom": {"ionisation_energy": 9.5, "electron_affinity": 4.95}, "gap": 4.55}, "one-shot HSE06": {"top": {"ionisation_energy": 10.24, "electron_affinity": 4.49}, "bottom": {"ionisation_energy": 10.24, "electron_affinity": 4.48}, "gap": 5.76}, "HSE06": {"top": {"ionisation_energy": 10.36, "electron_affinity": 4.7}, "bottom": {"ionisation_energy": 10.36, "electron_affinity": 4.7}, "gap": 5.66}}, "change_in_the_crystal's_ionisation_energy_from_the_bare_film_as_the_faces'_mean": {"r²SCAN+rVV10": 1.7, "one-shot HSE06": 1.7, "HSE06": 1.84, "methods_agree_on_the_sign": "yes"}}, "r²SCAN+rVV10_structure": {"about": "Coordinations are Hoppe's effective ones, with their weighted bond lengths. An anion's charge is Bader's, with its hydrogens'. A face's anions are those down to 1.2 Å under its outer layer of cations.", "space_group_within_0.05_A": "P-1", "its_cut_leaves_two_like_faces": true, "the_crystal": {"coordination": 6.8, "bond_A": 2.125, "bader_charge_e": 2.65, "anions": ["4 O on 3 cations at 2.08 Å, -1.30 e", "4 O on 4 cations at 2.19 Å, -1.35 e"]}, "layers_of_cations_from_the_top": {"coordination": [6.5, 6.8, 6.8, 6.5], "bond_A": [2.074, 2.128, 2.128, 2.074], "bader_charge_e": [2.74, 2.65, 2.65, 2.74]}, "spacings_between_them_A": [2.633, 2.596, 2.633], "their_changes_from_the_crystal's_percent": [1.7, 0.2, 1.7], "each_face's_anions_and_any_foreign_ones_inside": {"top": ["1 F on 1 cation at 1.89 Å, -0.65 e", "3 F on 2 cations at 2.08 Å, -0.73 e", "1 O on 3 cations at 2.08 Å, -1.30 e"], "bottom": ["1 F on 1 cation at 1.89 Å, -0.65 e", "3 F on 2 cations at 2.08 Å, -0.73 e", "1 O on 3 cations at 2.08 Å, -1.30 e"]}, "cell_A": [[5.087, 0.0, 0.0], [0.0, 5.183, 0.0], [0.0, 0.0, 25.9]], "fractional_positions": {"F": "0.8775 0.8706 0.7306; 0.5474 0.2699 0.6958; 0.4259 0.7532 0.6912; 0.0875 0.1710 0.6628; 0.2566 0.8287 0.3371; 0.9182 0.2468 0.3088; 0.7963 0.7301 0.3041; 0.4668 0.1302 0.2694", "Hf": "0.7521 0.9498 0.6638; 0.3302 0.4653 0.6397; 0.8424 0.5413 0.5588; 0.4145 0.0410 0.5414; 0.9293 0.9590 0.4586; 0.5014 0.4588 0.4412; 0.0138 0.5348 0.3603; 0.5919 0.0504 0.3362", "O": "0.9837 0.6647 0.6327; 0.6348 0.2360 0.6028; 0.5314 0.7526 0.5968; 0.1848 0.3393 0.5680; 0.0716 0.8382 0.5321; 0.7230 0.2589 0.5031; 0.6208 0.7411 0.4969; 0.2722 0.1619 0.4679; 0.1591 0.6609 0.4320; 0.8125 0.2474 0.4031; 0.7091 0.7640 0.3972; 0.3601 0.3351 0.3673"}}, "run_times": ["a crystal's r²SCAN+rVV10 relaxation in VASP, with steps from PET-MAD (12 atoms): 473 s on 16 vCPUs (AMD EPYC).", "a search of the faces with the learned potential PET-MAD, 5 runs (24 to 28 atoms): 102 to 193 s each on 16 vCPUs (AMD EPYC).", "a film's r²SCAN+rVV10 relaxation in VASP, with steps from PET-MAD, 2 runs (24 to 28 atoms): 271 to 801 s each on 16 vCPUs (AMD EPYC).", "relaxations with the learned potential PET-MAD, 3 runs (24 to 28 atoms): 24 to 47 s each on 8 vCPUs (AMD EPYC, Intel Xeon).", "a film's single points in VASP, in r²SCAN+rVV10, r²SCAN, PBEsol and the LDA, with Bader's charges by critic2, 2 runs (24 to 28 atoms): 304 to 362 s each on 16 vCPUs (Intel Xeon).", "a film's one-shot HSE06 single point in VASP, after one in r²SCAN+rVV10, 2 runs (24 to 28 atoms): 193 to 287 s each on 16 vCPUs (AMD EPYC, Intel Xeon).", "a film's HSE06 single point in VASP, after one in r²SCAN+rVV10, 2 runs (24 to 28 atoms): 703 to 1,976 s each on 16 vCPUs (AMD EPYC, Intel Xeon).", "a crystal's single points in VASP, in r²SCAN+rVV10, r²SCAN, PBEsol and the LDA, with Bader's charges by critic2 (12 atoms): 188 s on 8 vCPUs (AMD EPYC).", "a crystal's one-shot HSE06 single point in VASP, after one in r²SCAN+rVV10, 2 runs (12 atoms): 135 to 137 s each on 8 vCPUs (AMD EPYC).", "a crystal's HSE06 single point in VASP, after one in r²SCAN+rVV10 (12 atoms): 495 s on 16 vCPUs (AMD EPYC).", "a crystal's single points in VASP, in r²SCAN+rVV10, r²SCAN, PBEsol and the LDA, with Bader's charges by critic2 (12 atoms): 176 s on 16 vCPUs (AMD EPYC).", "a crystal's HSE06 single point in VASP, after one in r²SCAN+rVV10 (12 atoms): 583 s on 32 vCPUs (AMD EPYC).", "a molecule's r²SCAN+rVV10 relaxation in VASP, and its single points in the other functionals, 2 runs (2 to 3 atoms): 457 to 496 s each on 16 vCPUs (AMD EPYC)."]}